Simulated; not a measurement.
{"formula": "V6MnFe5", "space_group": "Immm", "property": "electric field gradients and quadrupole couplings", "method": {"name": "r²SCAN", "program": "dft", "known_error": "In our tests on 74 crystals, none a known magnet or with a U, 83 quadrupole couplings lay typically 10% from the measured ones, but small ones can be far off, and in four salts with nearly degenerate d orbitals Fe's Mössbauer splittings were mostly 1.6 to 3 times too large."}, "notes": ["The gradients are for atoms at rest. Vzz is the tensor's principal value of largest size. A coupling is the size of eQVzz/h, for the isotope's tabulated quadrupole moment Q (Stone, IAEA, INDC(NDS)-0833, 2021). A site's number counts its element's sites in the structure's order.", "At Mn, Fe1, Fe2 and Fe3, a coarser mesh of k-points may change the gradient by up to a quarter, or by 0.04 × 10²¹ V/m² where it is small.", "The gradients are those of the magnetic state, whose order, uneven filling of the orbitals or slight distortion can give a site a gradient or an asymmetry that the structure's symmetry forbids. Where it makes a site's atoms differ, the largest is given. An NQR line leaves out the hyperfine field of that order, which would split it.", "The remaining notes are on the crystal's structure and ground state.", "r²SCAN puts the magnetic metals Cr, Fe and Co too low in energy beside many of their compounds, so one that has been made can seem unstable, most of all where that element is among its competing phases.", "r²SCAN can give a metal moments that are too large, or that the real one lacks, and can choose the wrong order.", "r²SCAN's large moments on V made several metals' volumes over 5% too large in our tests."], "caution": "Some of these results are doubtful; see the notes after them.", "structure": {"cell": {"a": 4.178, "b": 5.909, "c": 12.533}, "sites": [["V", "4g", 0, 0.2516, 0], ["V", "8l", 0, 0.2492, 0.3326], ["Mn", "2b", 0, 0.5, 0.5], ["Fe", "2c", 0.5, 0.5, 0], ["Fe", "4i", 0, 0, 0.166], ["Fe", "4j", 0.5, 0, 0.3332]], "relaxed_in": "r²SCAN", "starting_structure": "a calculated one from the Alexandria database"}, "values": {"sites": {"V1": {"Vzz_1e21_V_per_m2": 0.27, "asymmetry": 0.81, "Vzz_axis": "along c", "isotope": "51V", "quadrupole_coupling_size_MHz": 0.334, "highest_NQR_line_MHz": 0.066}, "V2": {"Vzz_1e21_V_per_m2": -0.3, "asymmetry": 0.1, "Vzz_axis": "along its bonds to Fe and Mn", "isotope": "51V", "quadrupole_coupling_size_MHz": 0.376, "highest_NQR_line_MHz": 0.08}, "Mn": {"Vzz_1e21_V_per_m2": -0.15, "asymmetry": 0.2, "isotope": "55Mn", "quadrupole_coupling_size_MHz": 1.16, "highest_NQR_line_MHz": 0.346}, "Fe1": {"Vzz_1e21_V_per_m2": 0.63, "asymmetry": 0.59}, "Fe2": {"Vzz_1e21_V_per_m2": 0.31, "asymmetry": 0.58}, "Fe3": {"Vzz_1e21_V_per_m2": -0.04}}}, "ground_state": {"method": "r²SCAN", "program": "dft", "energy_above_hull_meV_per_atom": 43, "magnetic_order": "ferrimagnetic"}, "notes_on_the_results": {"notes": ["By Löwdin's projections, V1's d orbitals hold 3.96 electrons, and dxy + dx²−y² − (dxz + dyz)/2 − dz² is +0.03, with z along the axis of Vzz; V2's d orbitals hold 3.96 electrons, and dxy + dx²−y² − (dxz + dyz)/2 − dz² is −0.03, with z along the axis of Vzz. These counts move charge from anions to cations, so they compare only between sites with like neighbours, and to about 0.03 electron. A positive imbalance makes Vzz more positive, but uneven p orbitals, which aren't counted, often outweigh it.", "At Fe3 the asymmetry comes out as 0.66. Only Vzz is given as a value, and it shows only that the gradient is near zero, since in a metal so small a one may be mostly the k-mesh's noise.", "Where the asymmetry is near 1, Vzz's sign and axis say little."]}, "run_times": {"this_property": ["r²SCAN single point with electric field gradients, 2 runs (12 atoms, spin-polarised): 27 s (560 k-points) and 36 s (1,125 k-points) on 16 vCPUs (AMD EPYC).", "r²SCAN single point (12 atoms, 560 k-points, spin-polarised): 45 s on 16 vCPUs (AMD EPYC).", "Together these used 29 vCPU-minutes."]}}